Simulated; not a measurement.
{"formula": "La2Y4Sn3O2", "space_group": "I4/mmm", "property": "magnetic moments under pressure", "method": {"name": "r²SCAN, from cells of slightly less and more volume with the shape and atoms relaxed, at 0 K", "program": "dft", "known_error": "In our tests of r²SCAN on three strongly magnetic metals, the net moment's fall with pressure was within 12% of the measured one in two of them, but three times too small in YFe₂, and in 29 crystals whose d ln m/d ln V was 1 or more, another meta-GGA found no magnetic order in half, and typically differed by a factor of two in the rest."}, "notes": ["The values leave out spin–orbit coupling.", "The remaining notes are on the crystal's structure and ground state.", "r²SCAN can give a metal moments that are too large, or that the real one lacks, and can choose the wrong order."], "structure": {"cell": {"a": 4.693, "c": 25.731}, "sites": [["La", "4e", 0, 0, 0.3047], ["Y", "8g", 0, 0.5, 0.0808], ["Sn", "2a", 0, 0, 0], ["Sn", "4e", 0, 0, 0.1708], ["O", "4e", 0, 0, 0.4084]], "relaxed_in": "r²SCAN", "starting_structure": "a calculated one from the Alexandria database"}, "values": {"log_moment_slope_with_log_volume": -0.39, "hydrostatic_bulk_modulus_GPa": 73.8}, "ground_state": {"method": "r²SCAN", "program": "dft", "energy_above_hull_meV_per_atom": 48, "magnetic_order": "ferromagnetic", "kind_of_order_is_decided_in_this_method": false}, "notes_on_the_results": {"notes": ["With 2% less and more volume (steps of 0.02 in ln V), and the shape and atoms relaxed, in the same magnetic order, the pressure changes by +1.54 and −1.41 GPa, which is a bulk modulus of 73.8 GPa. Each 1% of volume changes a by 0.30% and c by 0.40%.", "The integral of the spin density's size, which is 0.14 μB per atom, changes by +0.58% when squeezed and by −0.98% when stretched, so d ln m/d ln V is −0.39. The net moment changes by +0.016 and −0.022 μB per formula unit."]}, "run_times": {"this_property": ["r²SCAN relaxation in a fixed cell, 5 runs (11 atoms, 324 k-points, spin-polarised): from 23 s to 49 s (both of those: 3 steps) on 16 vCPUs, summing to 3.0 min."]}}